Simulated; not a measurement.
{"material": "amorphous SiO₂/largely crystalline HfO₂ with an oxide layer of 50% Al and 50% Zr", "family": "dipole layers between amorphous silica and largely crystalline hafnia", "design": {"dopant": "Al", "codopant": "Zr", "share": 50}, "added_cations_1e14_per_cm2": {"Al": 3.63, "Zr": 3.63}, "method": "Learned potentials made this structure. NEP89 quenched the two films, and PET-MAD relaxed them, and then, with every mass set to 25 u, melted the middle of the stack at 5000 K, held it at 3200 K for 4.5 ps, cooled it to 1400 K in 9 ps and then to 100 K, and relaxed it. r²SCAN at 500 eV (PAW, Γ point, dipole correction) then relaxed it for up to 12 steps, towards 0.12 eV/Å. Atoms tagged 0 stayed where the potentials put them, and those tagged 2 moved as one body. The undoped stacks' and crystalline oxides' values were calculated beforehand in the DFT code, with the same PAW files. A threshold shift is the vacuum step of a blank, which is the same stack with a layer of HfO₂, less this stack's.", "check_against_measurements": "This method missed its check: for six elements, differences between mean shifts were 0.32 V off, where 0.25 was allowed and predicting no change gives 0.44. That supports a large change's direction, and not its size. The other quantities are unchecked. Measured with Al alone, in other stacks: +40 mV for each 10¹⁴/cm² (Suarez-Segovia et al., IEEE Electron Device Letters), and +0.12 V for 0.56 nm of its oxide (Zheng et al., IEEE Transactions on Electron Devices, 2022). No measured shift was compared for Zr.", "limits": "There is no silicon channel, gate metal or fixed charge, and the layer was put at the interface by hand. The potentials have no explicit long-range electrostatics. PET-MAD's energies favour large dipoles more than r²SCAN's do, so it probably exaggerates differences between layers. The slab's free faces can set its gap. The melt's height is fixed by an assumed volume for each oxide, which the added thickness mostly repeats.", "note": "This is one small glass. Its step scatters from glass to glass by 0.6 to 1.2 V, depending on the layer, so only the mean of many is a prediction. A state's shares are as the DFT code divides it among the atoms, and another division would give other shares.", "zero_of_the_shifts": "The blank only adds HfO₂ to HfO₂, which should shift nothing, yet its vacuum step lies 0.26 ± 0.05 V from that of the stack with no layer, for an unknown cause. So the zero of these shifts is unsure by about that much, and those from the blank were mostly more negative than the measured ones.", "threshold_shift_of_all_cells_V": {"mean": 0.092, "standard_error": 0.076, "cells": 128, "mean_from_the_stack_with_no_layer": 0.357}, "r2SCAN": {"vacuum_step_hafnia_less_silica_eV": -2.834, "slab_gap_eV": 2.989, "highest_filled_state_shares": {"Si": 0.03, "O": 0.97, "Hf": 0.0, "Al": 0.0, "Zr": 0.0}, "lowest_empty_state_shares": {"Si": 0.0, "O": 0.41, "Hf": 0.52, "Al": 0.0, "Zr": 0.07}, "threshold_shift_V": 1.05, "largest_force_left_eV_per_angstrom": 0.08, "dopants": {"Al": {"effective_coordination_number": 3.83, "oxygen_bond_angstrom": 1.778, "share_of_its_oxygens_on_Si": 0.5, "share_of_its_oxygens_on_Hf": 0.36}, "Zr": {"effective_coordination_number": 5.55, "oxygen_bond_angstrom": 2.113, "share_of_its_oxygens_on_Si": 0.19, "share_of_its_oxygens_on_Hf": 0.71}}, "Si_O_Si_bridges": 40, "oxygens_on_one_Si": 16, "O_O_bonds": 0}, "structure_from_the_learned_potentials": {"cell_angstrom": [10.5, 10.5, 29.0], "elements": "Si Si Si O O Si O Si O O O O O Si O Si O Si O O O Si O O Si O O O O O Si Si Si O Si Si O Si O O O O Si O Si O O O O O Si Si O O O Si Si O O O Si O O Si O O O O O O O O O O Hf O Hf Hf Hf O O Hf O O O O O O Hf Hf O Hf Hf O O Hf Hf O O Hf Hf Hf O O O Hf O Hf O Hf Hf O O O O O Hf O O Hf O O O O O O O O O O Hf O O O O O Hf O O Hf O O O Hf O O O O Al Al O O O O O Al O O Zr Al Zr O Zr O Zr O", "tags": "0111111110000101010111011111001000110011111001111100000000010000100101112111222211211221122121221212212121112212111211221111212112112221212222211111111111111111111111", "positions_angstrom": [[6.223, 4.49, 6.568], [6.201, 4.241, 9.652], [8.452, 2.808, 10.694], [4.346, 2.236, 12.698], [9.026, 5.707, 12.736], [1.975, 4.59, 10.777], [1.061, 4.853, 9.438], [9.807, 7.104, 12.355], [1.171, 4.512, 12.172], [4.187, 0.811, 5.918], [7.568, 8.087, 6.019], [6.368, 3.982, 8.096], [7.666, 4.291, 5.82], [3.479, 7.264, 11.371], [9.73, 7.758, 7.5], [5.409, 0.513, 16.183], [4.166, 2.169, 8.112], [9.994, 9.682, 15.15], [9.373, 4.705, 7.755], [8.464, 2.697, 12.302], [1.288, 1.667, 12.867], [0.97, 0.122, 12.785], [4.89, 8.663, 6.373], [0.581, 10.096, 11.285], [7.319, 8.585, 11.83], [5.536, 5.683, 9.677], [7.242, 7.264, 10.878], [6.982, 9.847, 10.86], [3.679, 10.112, 8.211], [10.27, 10.38, 7.228], [7.404, 0.045, 9.458], [9.988, 9.17, 8.242], [6.169, 7.696, 6.828], [6.127, 0.39, 8.393], [6.004, 7.187, 9.855], [4.12, 2.392, 11.133], [9.416, 6.224, 5.471], [9.2, 7.764, 5.966], [9.884, 3.122, 10.059], [2.777, 3.17, 10.677], [6.37, 8.701, 13.105], [0.008, 7.449, 10.896], [0.974, 8.735, 10.482], [8.571, 9.499, 8.919], [10.389, 3.931, 8.767], [4.785, 7.869, 10.64], [7.936, 1.508, 9.884], [7.641, 4.176, 10.351], [3.054, 5.804, 10.83], [10.133, 10.226, 13.666], [9.216, 4.729, 6.124], [3.746, 9.859, 6.591], [6.428, 7.874, 8.452], [5.076, 3.48, 5.963], [2.205, 9.547, 6.05], [0.645, 10.102, 5.895], [0.906, 2.618, 6.225], [0.977, 9.071, 8.862], [0.717, 1.18, 5.423], [5.352, 3.196, 10.482], [3.995, 2.358, 6.492], [5.842, 6.102, 6.53], [2.51, 2.918, 6.099], [4.596, 0.791, 8.874], [4.233, 0.921, 10.429], [0.59, 2.769, 7.845], [10.373, 3.712, 5.549], [5.088, 2.046, 15.691], [10.183, 8.895, 5.2], [0.93, 6.457, 20.031], [8.782, 8.359, 12.498], [3.517, 7.238, 12.987], [9.745, 4.753, 21.978], [7.884, 8.771, 20.458], [6.271, 7.857, 19.802], [10.348, 3.44, 14.459], [0.996, 0.618, 22.271], [6.245, 8.527, 23.368], [2.741, 3.28, 23.37], [6.245, 10.0, 21.979], [8.07, 5.21, 15.609], [0.754, 5.084, 18.403], [6.244, 2.028, 21.785], [1.25, 3.567, 19.717], [2.308, 8.831, 18.487], [4.493, 1.983, 23.743], [0.994, 1.988, 23.743], [4.41, 0.776, 20.1], [6.113, 4.77, 19.414], [9.744, 3.282, 23.371], [2.746, 10.003, 21.985], [2.127, 7.936, 14.201], [6.241, 3.279, 23.37], [6.803, 3.176, 18.322], [0.995, 7.236, 23.744], [9.748, 8.531, 23.372], [4.76, 6.651, 16.497], [2.745, 2.031, 21.785], [10.01, 0.504, 16.091], [4.494, 0.616, 22.27], [4.492, 5.865, 22.264], [9.973, 2.244, 19.673], [6.248, 7.277, 21.781], [4.755, 7.83, 18.049], [7.99, 1.984, 23.742], [0.922, 10.174, 17.638], [6.327, 7.479, 15.605], [2.766, 2.187, 19.721], [7.995, 7.234, 23.737], [0.994, 5.87, 22.268], [6.193, 1.698, 19.525], [0.99, 4.43, 23.797], [8.106, 1.309, 20.018], [2.686, 0.914, 18.135], [2.851, 3.663, 14.4], [4.493, 4.425, 23.791], [9.357, 7.734, 19.607], [4.671, 3.269, 19.708], [9.75, 2.033, 21.787], [2.745, 8.529, 23.37], [5.798, 0.581, 17.859], [4.73, 6.091, 20.105], [9.83, 6.508, 17.841], [4.512, 8.778, 20.163], [7.993, 4.426, 23.793], [7.667, 5.939, 20.103], [9.747, 10.003, 21.984], [1.274, 4.099, 16.664], [8.699, 8.631, 15.33], [6.244, 4.75, 21.978], [4.057, 9.893, 18.437], [10.181, 9.274, 18.795], [4.496, 7.232, 23.737], [2.743, 7.28, 21.783], [9.755, 7.282, 21.784], [4.183, 9.96, 16.346], [7.993, 5.865, 22.266], [1.056, 0.995, 20.232], [2.741, 4.753, 21.982], [7.994, 0.615, 22.27], [4.497, 9.673, 23.795], [7.993, 9.675, 23.796], [0.997, 9.679, 23.8], [10.023, 2.671, 16.381], [2.681, 5.826, 18.156], [2.912, 6.534, 15.576], [6.336, 5.62, 17.591], [0.47, 7.26, 13.5], [6.935, 8.888, 14.695], [2.734, 4.706, 15.839], [6.627, 10.423, 15.369], [0.19, 1.542, 17.988], [7.642, 7.87, 18.22], [2.162, 9.746, 13.46], [2.437, 8.38, 10.919], [4.6, 3.011, 14.192], [0.819, 8.948, 15.851], [9.611, 3.719, 18.209], [8.451, 4.071, 13.721], [1.332, 3.297, 13.396], [2.94, 7.22, 19.567], [8.157, 2.683, 15.78], [6.565, 3.837, 16.256], [6.229, 3.877, 14.204], [8.24, 6.929, 16.603], [4.488, 4.607, 16.245]]}, "structure_after_r2SCAN": {"cell_angstrom": [10.5, 10.5, 29.0], "elements": "Si Si Si O O Si O Si O O O O O Si O Si O Si O O O Si O O Si O O O O O Si Si Si O Si Si O Si O O O O Si O Si O O O O O Si Si O O O Si Si O O O Si O O Si O O O O O O O O O O Hf O Hf Hf Hf O O Hf O O O O O O Hf Hf O Hf Hf O O Hf Hf O O Hf Hf Hf O O O Hf O Hf O Hf Hf O O O O O Hf O O Hf O O O O O O O O O O Hf O O O O O Hf O O Hf O O O Hf O O O O Al Al O O O O O Al O O Zr Al Zr O Zr O Zr O", "tags": "0111111110000101010111011111001000110011111001111100000000010000100101112111222211211221122121221212212121112212111211221111212112112221212222211111111111111111111111", "positions_angstrom": [[6.223, 4.49, 6.568], [6.242, 4.29, 9.644], [8.478, 2.868, 10.684], [4.32, 2.414, 12.698], [9.028, 5.879, 12.69], [1.993, 4.759, 10.687], [1.054, 4.909, 9.363], [9.79, 7.291, 12.371], [1.195, 4.752, 12.086], [4.187, 0.811, 5.918], [7.568, 8.087, 6.019], [6.368, 3.982, 8.096], [7.666, 4.291, 5.82], [3.439, 7.445, 11.308], [9.73, 7.758, 7.5], [5.379, 1.015, 16.168], [4.166, 2.169, 8.112], [9.966, 10.124, 15.098], [9.373, 4.705, 7.755], [8.431, 2.848, 12.313], [1.258, 1.956, 12.803], [0.937, 0.41, 12.698], [4.89, 8.663, 6.373], [0.566, 10.325, 11.215], [7.282, 8.734, 11.848], [5.563, 5.721, 9.753], [7.191, 7.381, 10.948], [6.979, 9.963, 10.845], [3.679, 10.112, 8.211], [10.27, 10.38, 7.228], [7.428, 0.099, 9.43], [9.988, 9.17, 8.242], [6.169, 7.696, 6.828], [6.127, 0.39, 8.393], [5.999, 7.244, 9.872], [4.144, 2.501, 11.108], [9.416, 6.224, 5.471], [9.2, 7.764, 5.966], [9.939, 3.148, 10.101], [2.862, 3.374, 10.643], [6.338, 8.974, 13.114], [0.039, 7.637, 10.952], [0.978, 8.921, 10.489], [8.571, 9.499, 8.919], [10.389, 3.931, 8.767], [4.773, 7.986, 10.591], [7.973, 1.566, 9.862], [7.707, 4.246, 10.296], [2.988, 6.039, 10.677], [10.085, 10.533, 13.57], [9.216, 4.729, 6.124], [3.746, 9.859, 6.591], [6.428, 7.874, 8.452], [5.076, 3.48, 5.963], [2.205, 9.547, 6.05], [0.645, 10.102, 5.895], [0.906, 2.618, 6.225], [0.977, 9.071, 8.862], [0.717, 1.18, 5.423], [5.451, 3.219, 10.506], [3.995, 2.358, 6.492], [5.842, 6.102, 6.53], [2.51, 2.918, 6.099], [4.596, 0.791, 8.874], [4.211, 1.013, 10.428], [0.59, 2.769, 7.845], [10.373, 3.712, 5.549], [5.052, 2.542, 15.694], [10.183, 8.895, 5.2], [0.872, 7.038, 19.995], [8.746, 8.524, 12.52], [3.427, 7.384, 12.931], [9.693, 5.402, 21.953], [7.839, 9.375, 20.408], [6.221, 8.466, 19.764], [10.353, 3.786, 14.41], [0.944, 1.266, 22.246], [6.193, 9.175, 23.343], [2.689, 3.928, 23.345], [6.193, 10.649, 21.954], [7.95, 5.703, 15.57], [0.742, 5.675, 18.323], [6.192, 2.676, 21.76], [1.211, 4.159, 19.638], [2.248, 9.425, 18.487], [4.441, 2.632, 23.718], [0.942, 2.637, 23.718], [4.348, 1.398, 20.068], [6.068, 5.355, 19.404], [9.692, 3.93, 23.345], [2.694, 10.652, 21.959], [2.084, 8.228, 14.099], [6.189, 3.927, 23.345], [6.768, 3.755, 18.296], [0.943, 7.885, 23.719], [9.696, 9.179, 23.347], [4.669, 7.171, 16.55], [2.693, 2.679, 21.76], [10.058, 1.021, 15.946], [4.442, 1.265, 22.245], [4.44, 6.513, 22.238], [9.928, 2.84, 19.629], [6.196, 7.925, 21.756], [4.668, 8.421, 18.054], [7.938, 2.632, 23.716], [0.862, 10.693, 17.562], [6.222, 8.018, 15.66], [2.719, 2.79, 19.683], [7.943, 7.882, 23.712], [0.942, 6.518, 22.242], [6.152, 2.278, 19.473], [0.938, 5.079, 23.772], [8.044, 1.924, 20.023], [2.588, 1.508, 18.102], [2.85, 4.019, 14.34], [4.441, 5.073, 23.766], [9.294, 8.297, 19.55], [4.628, 3.87, 19.662], [9.698, 2.681, 21.762], [2.693, 9.177, 23.345], [5.786, 1.109, 17.836], [4.694, 6.698, 20.089], [9.773, 7.046, 17.794], [4.462, 9.407, 20.15], [7.941, 5.074, 23.768], [7.625, 6.539, 20.09], [9.695, 10.651, 21.958], [1.273, 4.633, 16.61], [8.623, 9.14, 15.333], [6.192, 5.399, 21.953], [3.978, 10.496, 18.425], [10.125, 9.818, 18.732], [4.444, 7.88, 23.712], [2.691, 7.928, 21.758], [9.703, 7.931, 21.759], [4.119, 10.514, 16.353], [7.941, 6.514, 22.241], [1.015, 1.628, 20.216], [2.689, 5.401, 21.956], [7.942, 1.263, 22.245], [4.445, 10.322, 23.77], [7.941, 10.323, 23.771], [0.945, 10.327, 23.775], [9.99, 3.175, 16.349], [2.669, 6.429, 18.151], [2.874, 6.977, 15.554], [6.252, 6.174, 17.59], [0.404, 7.48, 13.562], [6.869, 9.358, 14.675], [2.733, 5.139, 15.717], [6.551, 10.918, 15.295], [-0.008, 1.994, 17.971], [7.587, 8.397, 18.191], [2.12, 10.043, 13.404], [2.452, 8.649, 10.959], [4.583, 3.338, 14.101], [0.753, 9.381, 15.834], [9.6, 4.284, 18.151], [8.393, 4.28, 13.664], [1.322, 3.585, 13.338], [2.893, 7.826, 19.548], [8.133, 3.197, 15.728], [6.489, 4.363, 16.203], [6.178, 4.246, 14.137], [8.157, 7.418, 16.574], [4.449, 5.104, 16.233]]}, "run_times": ["melt and quench of 2 cells with the learned potential PET-MAD, 64 runs (166 atoms): 2,160 to 4,729 s each on 4 vCPUs (Intel Xeon).", "r²SCAN relaxation, 128 runs (166 atoms): 83 to 837 s each on 16 vCPUs (AMD EPYC, Intel Xeon).", "HSE06 single point, 4 runs (166 atoms): 379 to 714 s each on 16 vCPUs (AMD EPYC, Intel Xeon)."]}